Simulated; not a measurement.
{"material": "Hf0.5Zr0.5O2 with Ca on 3.12% of the cation sites, compensating vacancies on 1.56% of the O sites and uncompensated vacancies on 3.12% of the O sites, stress-free", "wanted": "its permittivity, stiffness and piezoelectric constants", "series": ["Hf0.5Zr0.5O2 with 1 Ca on cation sites, 1 anion vacancy and n uncompensated anion vacancies, in a cell of 32 formula units, stress-free: the number n changes", "Hf0.5Zr0.5O2 with 1 X on cation sites, 1 anion vacancy and 2 uncompensated anion vacancies, in a cell of 32 formula units, stress-free: the element X changes", "Fluorite oxides with 1 Ca on cation sites, 1 anion vacancy and 2 uncompensated anion vacancies, in a cell of 32 formula units, stress-free: the host changes"], "method": "Plane-wave PAW DFT in our DFT code, at 0 K, in a neutral periodic cell of 32 formula units, Zr16Hf15CaO61, with a smooth cutoff centred at 570 eV (510 in HSE06). Structures were searched with the learned potential PET-MAD, and relaxed on the forces of r²SCAN+rVV10. The cations are in one fixed quasi-random arrangement. Vacancies and guest anions are on the lowest sites that a search of each stress-free phase found. The search for the tetragonal phase leans against forms in which Hf and Zr lose their eighth bond, so such a form can lie lower. The cell's edges are relaxed and its angles held, but for the monoclinic one. Values in r²SCAN, PBEsol, LDA and HSE06 are each relaxed again in that functional, on its own lattice. Gaps are between the last filled and the first empty level on four k-points that include Γ, after a search for lower electronic states. Optical permittivities and Born charges are by perturbation theory, on k-points that our DFT code refines. The ions' harmonic response, the stiffness and the Berry phases are by finite differences on the k-point (¼, ¼, ¼), and in HSE06 on those four points.", "definitions": "Permittivities are relative and at fixed strain, stiffnesses are at fixed field, and piezoelectric constants are the proper ones. All are those of one domain, with no part from moving walls, hopping defects or a change of phase. Axes 1, 2 and 3 are x, y and z, which lie along or near each cell's a, b and c. In the polar phase a is the long axis, and c points along the polarisation as counted from the fluorite structure. The tetragonal phase has a cell like the fluorite's, and its fourfold axis is that of its largest shift, which is usually a. d33f is along c, with the plane across it clamped. A mean is a third of the trace. The effective polar frequency is that at which one vibration with all the Born charges' strength would give the ions' part of the permittivity. The shifts are means along axis 3, for a field or a strain along it, and linearity is tested only there. Coordinations are Hoppe's effective ones.", "known_errors": ["Mean errors of r²SCAN+rVV10 against measurements at room temperature, with marks that were set beforehand: monoclinic and polar fluorites' static permittivity, 17% on 4 values (mark 25%); bulk yttria-stabilised zirconia's static permittivity, 21% on 4 values (mark 20%) and 44% on 1 change with doping, which misses; doped tetragonal and cubic films' static permittivity, 41% on 6 values (mark 25%), which misses; yttria-stabilised zirconia's optical permittivity, 9% on 1 value (mark 10%).", "For HfO2 and its alloys alone, the sizes were off by these amounts: static permittivity −31 to +145% (8 values).", "For ZrO2 and its alloys alone, the sizes were off by these amounts: static permittivity −11 to +27% (6 values); optical permittivity +9% (1 value).", "Laboratories differ by up to about half on these permittivities. Stiffnesses, piezoelectric constants, strained films and uncompensated vacancies weren't checked against measurements.", "Against denser k-meshes, in one or two doped cells, the semilocal permittivities, stiffnesses and e33 moved by 0.2% at most, and the shears' e by under 2%, but the one k-point splits tetragonal HfO2's two equal principal values by up to 6%.", "In 16 polar cells VASP, along our DFT code's patterns of shifts, differed on average by 2.9% in the ions' part of ε33, 3.7% in e33 and 0.6% in C33.", "In 3 doped hafnias, the standard deviation between two or three quasi-random arrangements was 0 to 2% in the monoclinic phase's mean static permittivity, 1 to 5% in the polar one's, 18 to 39% in the tetragonal one's and 7 to 43% in e33.", "In 5 doped zirconias, the standard deviation between two or three quasi-random arrangements was 0 to 1% in the monoclinic phase's mean static permittivity, 1 to 10% in the polar one's, 2 to 7% in the tetragonal one's and 3 to 32% in e33."], "doubts": ["Some of these results are doubtful; see the notes after them."], "phases": {"polar orthorhombic (Pca2₁)": {"mean_static_permittivity": {"r²SCAN+rVV10": 23.8, "r²SCAN": 24.5, "PBEsol": 25.2, "LDA": 24.0, "HSE06": 23.5}, "static_permittivity_11_22_33": {"r²SCAN+rVV10": [20.4, 25.1, 25.7], "r²SCAN": [21.0, 26.1, 26.4], "PBEsol": [21.8, 27.3, 26.7], "LDA": [20.5, 25.8, 25.5], "HSE06": [20.2, 24.8, 25.6]}, "mean_optical_permittivity": {"r²SCAN+rVV10": 5.3, "r²SCAN": 5.27, "PBEsol": 5.86, "LDA": 5.91, "HSE06": 4.87}, "e33_C_per_m2": {"r²SCAN+rVV10": -1.22, "r²SCAN": -1.05, "PBEsol": -1.16, "LDA": -1.38, "HSE06": -0.97}, "e31_C_per_m2": {"r²SCAN+rVV10": -1.12, "r²SCAN": -1.33, "PBEsol": -1.0, "LDA": -0.72, "HSE06": -1.35}, "e32_C_per_m2": {"r²SCAN+rVV10": -1.37, "r²SCAN": -1.34, "PBEsol": -1.28, "LDA": -1.29, "HSE06": -1.26}, "e15_C_per_m2": {"r²SCAN+rVV10": -0.06, "r²SCAN": -0.09, "PBEsol": -0.04, "LDA": 0.02, "HSE06": -0.09}, "e24_C_per_m2": {"r²SCAN+rVV10": 0.7, "r²SCAN": 0.71, "PBEsol": 0.76, "LDA": 0.77, "HSE06": 0.64}, "d33_pm_per_V": {"r²SCAN+rVV10": -2.1, "r²SCAN": -1.4, "PBEsol": -2.1, "LDA": -2.9, "HSE06": -1.1}, "d31_pm_per_V": {"r²SCAN+rVV10": -1.4, "r²SCAN": -2.4, "PBEsol": -1.1, "LDA": 0.2, "HSE06": -2.7}, "d32_pm_per_V": {"r²SCAN+rVV10": -2.4, "r²SCAN": -2.2, "PBEsol": -2.4, "LDA": -2.5, "HSE06": -1.9}, "d15_pm_per_V": {"r²SCAN+rVV10": -0.7, "r²SCAN": -1.1, "PBEsol": -0.5, "LDA": 0.3, "HSE06": -1.1}, "d24_pm_per_V": {"r²SCAN+rVV10": 8.5, "r²SCAN": 8.8, "PBEsol": 9.8, "LDA": 9.6, "HSE06": 7.6}, "d33f_pm_per_V": {"r²SCAN+rVV10": -3.3, "r²SCAN": -2.83, "PBEsol": -3.28, "LDA": -3.73, "HSE06": -2.52}, "C11_C22_C33_GPa": {"r²SCAN+rVV10": [377, 386, 380], "r²SCAN": [359, 385, 381], "PBEsol": [363, 370, 363], "LDA": [395, 389, 377], "HSE06": [358, 395, 391]}, "C23_C13_C12_GPa": {"r²SCAN+rVV10": [129, 118, 148], "r²SCAN": [128, 111, 139], "PBEsol": [126, 118, 146], "LDA": [135, 134, 163], "HSE06": [130, 108, 138]}, "C44_C55_C66_GPa": {"r²SCAN+rVV10": [84, 83, 116], "r²SCAN": [82, 78, 112], "PBEsol": [78, 78, 110], "LDA": [82, 85, 118], "HSE06": [85, 77, 113]}, "Hill_bulk_and_shear_moduli_GPa": {"r²SCAN+rVV10": [215, 104], "r²SCAN": [209, 102], "PBEsol": [208, 98], "LDA": [225, 104], "HSE06": [210, 104]}, "gap_eV": {"r²SCAN+rVV10": 1.25, "r²SCAN": 1.24, "PBEsol": 0.95, "LDA": 0.91, "HSE06": 1.84}, "lattice_constants_A": {"r²SCAN+rVV10": [5.229, 5.044, 5.077], "r²SCAN": [5.243, 5.056, 5.091], "PBEsol": [5.219, 5.038, 5.07], "LDA": [5.174, 5.0, 5.028], "HSE06": [5.233, 5.05, 5.085]}, "what_explains_them_in_r²SCAN+rVV10": {"volume_per_cation_site_A3": 33.47, "density_g_per_cm3": 7.988, "by_element": {"Ca": {"coordination": 6.0, "bond_A": 2.307, "bader_charge_e": 1.58, "mean_born_charge_e": 2.55, "shift_against_O_pm_per_MV_per_cm": 0.81, "shift_against_O_pm_per_percent_of_strain": -1.05}, "Hf": {"coordination": 6.6, "bond_A": 2.125, "bader_charge_e": 2.7, "mean_born_charge_e": 5.27, "shift_against_O_pm_per_MV_per_cm": 0.83, "shift_against_O_pm_per_percent_of_strain": -0.9}, "Zr": {"coordination": 6.4, "bond_A": 2.146, "bader_charge_e": 2.56, "mean_born_charge_e": 5.08, "shift_against_O_pm_per_MV_per_cm": 0.89, "shift_against_O_pm_per_percent_of_strain": -1.01}, "O": {"coordination": 3.4, "bond_A": 2.137, "bader_charge_e": -1.36, "mean_born_charge_e": -2.67}}, "largest_shear_stress_that_the_held_shape_leaves_GPa": 0.6, "anions'_mean_polar_shift_A": 0.264, "vacancies'_and_guest_anions'_sites": [{"what": "anion vacancy", "bonded_sites": ["Zr", "Zr", "Zr", "Zr"], "nearest_dopant_A": 4.0, "nearest_vacancy_A": 2.8}, {"what": "anion vacancy", "bonded_sites": ["Hf", "Zr", "Zr"], "nearest_dopant_A": 3.4, "nearest_vacancy_A": 3.0}, {"what": "anion vacancy", "bonded_sites": ["Ca", "Hf", "Zr"], "nearest_dopant_A": 2.0, "nearest_vacancy_A": 2.8}], "effective_polar_frequency_per_cm": 303, "ions'_part_of_the_permittivity_33": {"linear": 20.4, "between fields of ±1 MV/cm": 20.5}, "with_the_ions_clamped": {"e33_C_per_m2": 0.59, "C33_GPa": 424}, "ions'_part_of_e33_C_per_m2": {"linear": -1.81, "between strains of ±0.5%": -1.82}}}, "tetragonal (P4₂/nmc)": {"mean_static_permittivity": {"r²SCAN+rVV10": 94.5, "r²SCAN": 40.4, "PBEsol": 58.9, "LDA": 48.4, "HSE06": 33.5}, "static_permittivity's_principal_values": {"r²SCAN+rVV10": [20.1, 53.2, 210.2], "r²SCAN": [25.3, 44.3, 51.6], "PBEsol": [22.8, 59.2, 94.8], "LDA": [21.7, 46.2, 77.2], "HSE06": [21.4, 37.8, 41.3]}, "mean_optical_permittivity": {"r²SCAN+rVV10": 5.26, "r²SCAN": 5.22, "PBEsol": 5.79, "LDA": 5.87, "HSE06": 4.86}, "Hill_bulk_and_shear_moduli_GPa": {"r²SCAN+rVV10": [194, 56]}, "gap_eV": {"r²SCAN+rVV10": 1.38, "r²SCAN": 1.47, "PBEsol": 1.01, "LDA": 1.01, "HSE06": 2.12}, "lattice_constants_A": {"r²SCAN+rVV10": [5.164, 5.072, 5.075], "r²SCAN": [5.186, 5.084, 5.087], "PBEsol": [5.15, 5.064, 5.069], "LDA": [5.088, 5.022, 5.029], "HSE06": [5.169, 5.089, 5.082]}, "share_of_Hf_and_Zr_with_eight_bonds_of_those_that_vacancies_allow": {"r²SCAN+rVV10": 0.98, "r²SCAN": 0.52, "PBEsol": 0.67, "LDA": 1.0, "HSE06": 0.46}, "what_explains_them_in_r²SCAN+rVV10": {"volume_per_cation_site_A3": 33.23, "density_g_per_cm3": 8.047, "by_element": {"Ca": {"coordination": 6.7, "bond_A": 2.326, "bader_charge_e": 1.58, "mean_born_charge_e": 2.52, "shift_against_O_pm_per_MV_per_cm": 2.87}, "Hf": {"coordination": 6.5, "bond_A": 2.129, "bader_charge_e": 2.73, "mean_born_charge_e": 5.35, "shift_against_O_pm_per_MV_per_cm": 3.64}, "Zr": {"coordination": 6.4, "bond_A": 2.157, "bader_charge_e": 2.55, "mean_born_charge_e": 5.11, "shift_against_O_pm_per_MV_per_cm": 4.19}, "O": {"coordination": 3.4, "bond_A": 2.146, "bader_charge_e": -1.37, "mean_born_charge_e": -2.7}}, "largest_shear_stress_that_the_held_shape_leaves_GPa": 0.8, "anions'_mean_tetragonal_shift_along_a_b_c_A": [0.25, 0.0, 0.03], "vacancies'_and_guest_anions'_sites": [{"what": "anion vacancy", "bonded_sites": ["Zr", "Zr", "Zr", "Zr"], "nearest_dopant_A": 4.1, "nearest_vacancy_A": 3.3}, {"what": "anion vacancy", "bonded_sites": ["Hf", "Zr", "Zr", "Zr"], "nearest_dopant_A": 4.0, "nearest_vacancy_A": 5.3}, {"what": "anion vacancy", "bonded_sites": ["Ca", "Hf", "Hf", "Zr"], "nearest_dopant_A": 2.1, "nearest_vacancy_A": 3.3}], "effective_polar_frequency_per_cm": 138, "ions'_part_of_the_permittivity_33": {"linear": 106.8, "between fields of ±1 MV/cm": 91.7}}}, "monoclinic (P2₁/c)": {"mean_static_permittivity": {"r²SCAN+rVV10": 19.4, "r²SCAN": 19.6, "PBEsol": 22.7, "LDA": 24.7, "HSE06": 18.5}, "static_permittivity's_principal_values": {"r²SCAN+rVV10": [15.8, 19.8, 22.5], "r²SCAN": [16.1, 20.2, 22.6], "PBEsol": [17.1, 21.0, 29.9], "LDA": [17.5, 21.0, 35.4], "HSE06": [15.5, 19.1, 20.7]}, "mean_optical_permittivity": {"r²SCAN+rVV10": 5.26, "r²SCAN": 5.19, "PBEsol": 5.97, "LDA": 6.27, "HSE06": 4.73}, "Hill_bulk_and_shear_moduli_GPa": {"r²SCAN+rVV10": [180, 89]}, "gap_eV": {"r²SCAN+rVV10": 0.76, "r²SCAN": 0.81, "PBEsol": 0.46, "LDA": 0.34, "HSE06": 1.4}, "lattice_constants_A": {"r²SCAN+rVV10": [5.292, 5.112, 5.198], "r²SCAN": [5.32, 5.134, 5.198], "PBEsol": [5.292, 5.112, 5.188], "LDA": [5.235, 5.071, 5.154], "HSE06": [5.317, 5.138, 5.183]}, "what_explains_them_in_r²SCAN+rVV10": {"angles_deg": [90.0, 90.0, 99.0], "volume_per_cation_site_A3": 34.73, "density_g_per_cm3": 7.7, "by_element": {"Ca": {"coordination": 5.9, "bond_A": 2.285, "bader_charge_e": 1.57, "mean_born_charge_e": 2.81, "shift_against_O_pm_per_MV_per_cm": 0.56}, "Hf": {"coordination": 6.5, "bond_A": 2.119, "bader_charge_e": 2.68, "mean_born_charge_e": 5.2, "shift_against_O_pm_per_MV_per_cm": 0.54}, "Zr": {"coordination": 6.4, "bond_A": 2.139, "bader_charge_e": 2.56, "mean_born_charge_e": 4.96, "shift_against_O_pm_per_MV_per_cm": 0.53}, "O": {"coordination": 3.4, "bond_A": 2.133, "bader_charge_e": -1.36, "mean_born_charge_e": -2.63}}, "vacancies'_and_guest_anions'_sites": [{"what": "anion vacancy", "bonded_sites": ["Hf", "Zr", "Zr"], "nearest_dopant_A": 4.2, "nearest_vacancy_A": 4.0}, {"what": "anion vacancy", "bonded_sites": ["Hf", "Hf", "Zr", "Zr"], "nearest_dopant_A": 6.0, "nearest_vacancy_A": 4.0}, {"what": "anion vacancy", "bonded_sites": ["Ca", "Hf", "Zr"], "nearest_dopant_A": 2.1, "nearest_vacancy_A": 4.2}], "effective_polar_frequency_per_cm": 342, "ions'_part_of_the_permittivity_33": {"linear": 14.6, "between fields of ±1 MV/cm": 14.6}}}}, "changes": {"from": "Hf0.5Zr0.5O2 with Ca on 3.12% of the cation sites and compensating vacancies on 1.56% of the O sites, stress-free", "the polar phase's mean static permittivity": {"r²SCAN+rVV10": 0.8, "r²SCAN": 0.7, "PBEsol": 0.9, "LDA": 1.0, "HSE06": 0.7, "methods_agree_on_the_sign": "yes"}, "the polar phase's e33, in C/m²": {"r²SCAN+rVV10": 0.16, "r²SCAN": 0.16, "PBEsol": 0.12, "LDA": 0.1, "HSE06": 0.19, "methods_agree_on_the_sign": "yes"}, "the polar phase's d33 with its plane clamped, in pm/V": {"r²SCAN+rVV10": 0.3, "r²SCAN": 0.3, "PBEsol": 0.19, "LDA": 0.12, "HSE06": 0.4, "methods_agree_on_the_sign": "yes"}, "the tetragonal phase's mean static permittivity": {"r²SCAN+rVV10": 38.5, "r²SCAN": -22.7, "PBEsol": -2.9, "LDA": 4.3, "HSE06": -25.6, "methods_agree_on_the_sign": "no"}, "the monoclinic phase's mean static permittivity": {"r²SCAN+rVV10": 1.1, "r²SCAN": 0.9, "PBEsol": 3.5, "LDA": 6.5, "HSE06": 0.5, "methods_agree_on_the_sign": "yes"}}, "r²SCAN+rVV10_structure_of_the_polar_phase": {"cell_A": [[10.458, 0.0, 0.0], [0.0, 10.088, 0.0], [0.0, 0.0, 10.154]], "fractional_positions": {"Ca": "0.9927 0.9963 0.9933", "Hf": "0.9825 0.9911 0.5038; 0.0152 0.7624 0.2492; 0.9845 0.4941 0.4985; 0.0157 0.2598 0.7470; 0.7338 0.7586 0.5012; 0.7323 0.2563 0.5007; 0.5174 0.7575 0.7499; 0.5159 0.7598 0.2518; 0.4883 0.4954 0.9984; 0.4825 0.4914 0.4984; 0.5187 0.2599 0.7493; 0.2626 0.9884 0.2530; 0.2347 0.7572 0.0003; 0.2322 0.7586 0.5005; 0.2517 0.2608 0.9870", "Zr": "0.0148 0.7570 0.7527; 0.9885 0.4850 0.0035; 0.9895 0.2533 0.2562; 0.7664 0.9902 0.7494; 0.7704 0.9927 0.2563; 0.7386 0.7613 0.0025; 0.7674 0.4920 0.7521; 0.7656 0.4979 0.2479; 0.7361 0.2584 0.0038; 0.4845 0.9892 0.0012; 0.4823 0.9903 0.5025; 0.5151 0.2583 0.2519; 0.2631 0.9864 0.7541; 0.2657 0.4934 0.7450; 0.2609 0.4917 0.2464; 0.2304 0.2552 0.4926", "O": "0.8647 0.8531 0.8718; 0.8824 0.8523 0.6238; 0.8670 0.8623 0.3791; 0.8774 0.8530 0.1305; 0.9350 0.5856 0.8197; 0.8163 0.5893 0.5694; 0.9309 0.5969 0.3264; 0.8184 0.5852 0.0667; 0.8717 0.3506 0.8816; 0.8832 0.3543 0.6225; 0.8607 0.3547 0.3694; 0.9243 0.0966 0.8039; 0.8125 0.0854 0.5625; 0.8605 0.1393 0.1162; 0.6150 0.8934 0.8754; 0.6317 0.8910 0.6248; 0.6145 0.8953 0.3760; 0.6346 0.8978 0.1244; 0.6830 0.6591 0.8195; 0.5664 0.6582 0.5689; 0.6832 0.6659 0.3205; 0.5682 0.6590 0.0744; 0.6192 0.3947 0.8763; 0.6334 0.3929 0.6257; 0.6132 0.3941 0.3761; 0.6392 0.3916 0.1254; 0.6788 0.1566 0.8276; 0.5671 0.1573 0.5755; 0.6810 0.1589 0.3256; 0.5730 0.1538 0.0767; 0.3700 0.8528 0.8761; 0.3817 0.8538 0.6268; 0.3655 0.8538 0.3758; 0.3851 0.8548 0.1254; 0.4356 0.5904 0.8205; 0.3178 0.5910 0.5675; 0.4309 0.5890 0.3165; 0.3149 0.5830 0.0657; 0.3732 0.3583 0.8684; 0.3854 0.3536 0.6199; 0.3609 0.3571 0.3690; 0.3890 0.3555 0.1189; 0.4245 0.0977 0.8277; 0.3128 0.0899 0.5727; 0.4263 0.0932 0.3243; 0.3051 0.0903 0.0744; 0.1256 0.8822 0.8718; 0.1319 0.8936 0.6243; 0.1144 0.8931 0.3772; 0.1398 0.8850 0.1302; 0.1840 0.6541 0.8237; 0.0691 0.6563 0.5727; 0.1833 0.6582 0.3238; 0.0732 0.6479 0.0819; 0.1242 0.3920 0.8699; 0.1342 0.3923 0.6188; 0.1093 0.3956 0.3674; 0.1220 0.3455 0.1134; 0.1681 0.1480 0.8401; 0.0646 0.1603 0.5705; 0.1654 0.1515 0.3152"}}, "notes_on_the_results": {"doubts": ["In r²SCAN, PBEsol and HSE06 the tetragonal cell has distorted with the cell's own period, and only 46 to 67% of the Hf and Zr that could have eight bonds keep them. That can halve its permittivity. The other methods are in a less distorted form.", "The methods disagree widely on the tetragonal phase's mean static permittivity: from 33.5 to 94.5.", "The tetragonal phase's atoms moved further after its cell was relaxed, which leaves a stress of 0.9 GPa in r²SCAN and 0.8 GPa in PBEsol.", "In PBEsol and LDA the monoclinic phase's gap is under 0.6 eV, where a functional's error in the gap can weigh heavily on the responses."]}, "run_times": ["one phase's search with PET-MAD, and its r²SCAN+rVV10 relaxations in our DFT code, 3 runs (95 atoms): 472 to 673 s each on 4 vCPUs (AMD EPYC).", "one phase's search with PET-MAD, and its r²SCAN+rVV10 relaxations in our DFT code, 3 runs (95 atoms): 590 to 1,316 s each on 8 vCPUs (AMD EPYC).", "r²SCAN+rVV10 single points in our DFT code with a vacancy on each distinct site, and relaxations with steps from PET-MAD, 6 runs (93 to 94 atoms): 1,600 to 12,253 s each on 8 vCPUs (AMD EPYC, Intel Xeon).", "r²SCAN+rVV10 relaxations and responses to fields and strains, for 3 phases, in our DFT code (93 atoms): 5,885 s on 16 vCPUs (AMD EPYC).", "the phases relaxed again in r²SCAN, in our DFT code, with steps from PET-MAD (93 atoms): 622 s on 8 vCPUs (Intel Xeon).", "r²SCAN relaxations and responses to fields and strains, for 3 phases, in our DFT code (93 atoms): 3,277 s on 16 vCPUs (Intel Xeon).", "the phases relaxed again in PBEsol, in our DFT code, with steps from PET-MAD (93 atoms): 527 s on 8 vCPUs (Intel Xeon).", "PBEsol relaxations and responses to fields and strains, for 3 phases, in our DFT code (93 atoms): 3,860 s on 16 vCPUs (AMD EPYC).", "the phases relaxed again in LDA, in our DFT code, with steps from PET-MAD (93 atoms): 644 s on 8 vCPUs (Intel Xeon).", "LDA relaxations and responses to fields and strains, for 3 phases, in our DFT code (93 atoms): 2,259 s on 16 vCPUs (Intel Xeon).", "HSE06 relaxations and responses to fields and strains, for 3 phases, in our DFT code (93 atoms): 572 s on one H100."]}